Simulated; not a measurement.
{"material": "amorphous Si₀.₇La₀.₃O₁.₈₅ on monolayer WS₂", "family": "amorphous insulators on monolayer channels", "design": {"channel": "WS2", "host": "Si", "guest": "La", "share": 0.3, "nitrogen": 0}, "what": "one periodic stack of amorphous Si₀.₇La₀.₃O₁.₈₅ and monolayer WS₂, with two interfaces", "formula": "La12W12H8O78S24Si28", "method": "A stack is periodic, with one perfect trigonal prismatic sheet of 12 formula units between the two faces of a film of the insulator. The film was melted and quenched alone by the learned potential PET-MAD, with every mass set to 25 u, and four hydrogens on each face, which extra anions balance (two H₂O in an oxide). Restraints kept it within 21 Å, the anions apart, and each hydrogen on an anion near its face. That potential, with D3's dispersion, laid the sheet on the film and set the stack's height. Then r²SCAN+rVV10 relaxed its atoms for up to about eight steps at Γ, and r²SCAN at one other k-point lined up the sheet and the film's middle by the potentials at their atoms. The insulator's edges are medians over 6 cells of the glass alone, which PET-MAD quenched and r²SCAN relaxed. They are from PBE0 with 1/ε∞ of exact exchange, in one snapshot of PET-MAD's zero-point and 300 K vibrations. The sheet is cut from the 2H crystal, as r²SCAN+rVV10 relaxes that. Its edges are the free sheet's in HSE06, each moved as spin–orbit coupling moves r²SCAN's. The code is our DFT code, but for the crystal, the spin–orbit shifts and the glass's ε∞, which are VASP's.", "check_against_measurements": {"summary": "This method failed its check, against 20 barriers for holes by photoemission on MoS₂ and WS₂ of one or more layers. A change of insulator was 1.31 eV off (root mean square), where 0.5 was allowed and predicting no change gives 1.28. The values were 1.0 eV off, and the worst, one each of TiO₂ and ZnO, 2.5 eV. Three changes of channel on silica were 0.95 eV off, against 0.57. Six conduction edges by internal photoemission were from 0.4 eV too low to 1.4 eV too high. These figures are from before hydrogen was tethered to the anions in the melt. The channel's gap, which the barrier for electrons subtracts, is unchecked, as are the density, the permittivity and the bonds.", "properties": {}}, "caveats": ["The barriers rest on the dipoles of the film's faces, which the potential and the assumed amount of hydrogen set, and the standard errors leave that out. The potential feels no long-range field, and nothing keeps a film unpolarised. So a stack's barriers are for the film's middle, between faces whose own can differ by 2 eV. An insulator that is grown on a sheet may meet it quite differently, and its screening of the sheet's gap isn't included.", "A stack has a gap if r²SCAN gives it over 0.3 eV at its one k-point. The others are averaged in, and the mean is unsound if they are the majority.", "By our own rule, a cell is partly crystallised if its cations' strongest Bragg peak is over half a perfect crystal's. Glassy ones have 0.15 to 0.4 of it, and some lie between.", "The hybrid's gaps of these glasses can miss those of real films by about 2 eV either way. Silica's is 9.9 eV against a measured 8.9 (Afanas'ev and Stesmans, 2000).", "The quick quench leaves defects in some films, such as molecules of water, or silicon with under four anions."], "against_photoemission": "This very pair wasn't compared. In the check's SiO₂ on monolayer WS₂, the barrier for holes is 0.97 eV above one group's measured value. In the check's SiO₂ on multilayer WS₂, the insulator's conduction edge over the channel's valence edge is 0.59 eV above one group's measured value, and the barrier for holes is 0.85 eV above one group's measured value. This design may miss by another amount.", "this_stack": {"electron_barrier_ev": 2.862, "hole_barrier_ev": 2.945, "r2scan_gap_at_one_k_point_ev": 2.49}, "mean_of_all_stacks": {"electron_barrier_ev": 2.603, "hole_barrier_ev": 3.208, "percent_with_a_gap": 100.0}, "partly_crystallised": false, "strongest_bragg_peak_of_the_cations": 0.18, "closest_pair_across_without_hydrogen": {"atoms": "S–O", "angstrom": 3.07}, "hydrogens_on_no_anion": 0, "oxygens_with_two_or_more_hydrogens": 1, "silicons_with_under_four_anions": 0, "quench_ps": 14.4, "structure_from_learned_potential": {"lattice_angstrom": [[10.97, 0.0, 0.0], [-5.485, 9.5, 0.0], [0.0, 0.0, 25.588]], "sites_fractional": [["W", 0.1499, 0.6374, 0.0557], ["S", 0.8169, 0.3047, 0.9942], ["S", 0.8172, 0.3043, 0.1163], ["W", 0.3165, 0.9704, 0.0558], ["S", 0.9836, 0.6377, 0.9945], ["S", 0.9833, 0.6374, 0.1169], ["W", 0.1504, 0.1363, 0.0559], ["S", 0.8174, 0.803, 0.9944], ["S", 0.817, 0.8048, 0.1168], ["W", 0.3164, 0.4704, 0.0562], ["S", 0.9844, 0.1376, 0.9944], ["S", 0.9808, 0.1359, 0.1145], ["W", 0.4831, 0.8044, 0.0556], ["S", 0.1514, 0.4711, 0.9946], ["S", 0.1493, 0.4703, 0.1167], ["W", 0.4842, 0.3044, 0.0562], ["S", 0.1504, 0.9709, 0.9945], ["S", 0.15, 0.9711, 0.117], ["W", 0.6512, 0.6376, 0.0559], ["S", 0.3168, 0.3026, 0.996], ["S", 0.3167, 0.3041, 0.1171], ["W", 0.8149, 0.9685, 0.0549], ["S", 0.4836, 0.6368, 0.9951], ["S", 0.4836, 0.6379, 0.1166], ["W", 0.6501, 0.1372, 0.0554], ["S", 0.3164, 0.8041, 0.9946], ["S", 0.3167, 0.804, 0.1168], ["W", 0.8168, 0.4713, 0.0556], ["S", 0.483, 0.1378, 0.9949], ["S", 0.484, 0.1376, 0.1168], ["W", 0.9836, 0.8041, 0.0558], ["S", 0.6495, 0.4705, 0.9947], ["S", 0.6507, 0.4713, 0.1171], ["W", 0.9835, 0.3053, 0.0551], ["S", 0.6493, 0.9702, 0.994], ["S", 0.6503, 0.971, 0.1164], ["O", 0.5385, 0.9131, 0.2701], ["O", 0.3676, 0.4319, 0.8924], ["O", 0.2618, 0.1481, 0.778], ["La", 0.5049, 0.0302, 0.67], ["Si", 0.17, 0.1628, 0.6704], ["Si", 0.1213, 0.6467, 0.4911], ["Si", 0.5434, 0.7078, 0.4672], ["O", 0.9699, 0.0594, 0.4679], ["O", 0.5045, 0.1538, 0.3124], ["Si", 0.8692, 0.3361, 0.7562], ["O", 0.6228, 0.3389, 0.516], ["O", 0.7285, 0.2255, 0.3858], ["O", 0.0074, 0.2801, 0.5538], ["Si", 0.12, 0.4516, 0.4074], ["O", 0.8645, 0.1207, 0.6324], ["Si", 0.8528, 0.2655, 0.5381], ["O", 0.976, 0.64, 0.4761], ["O", 0.9555, 0.2957, 0.7126], ["O", 0.1659, 0.1677, 0.3911], ["O", 0.1878, 0.9669, 0.5579], ["La", 0.3811, 0.1351, 0.505], ["O", 0.4744, 0.7759, 0.4249], ["Si", 0.0964, 0.8351, 0.829], ["Si", 0.7204, 0.0235, 0.7878], ["O", 0.4062, 0.029, 0.7449], ["O", 0.7054, 0.8341, 0.4744], ["O", 0.8144, 0.3461, 0.5834], ["La", 0.7168, 0.1657, 0.3027], ["O", 0.9309, 0.9887, 0.5688], ["O", 0.5071, 0.0085, 0.4779], ["Si", 0.4092, 0.8777, 0.4418], ["O", 0.4537, 0.6594, 0.7244], ["O", 0.2824, 0.86, 0.6355], ["Si", 0.0889, 0.2181, 0.2794], ["O", 0.1368, 0.6158, 0.5522], ["O", 0.7196, 0.6831, 0.558], ["Si", 0.0224, 0.459, 0.3068], ["O", 0.2673, 0.3824, 0.7955], ["O", 0.1213, 0.8665, 0.7652], ["Si", 0.8226, 0.8284, 0.8236], ["La", 0.4167, 0.4001, 0.3803], ["Si", 0.6029, 0.55, 0.5897], ["O", 0.9985, 0.4705, 0.7853], ["O", 0.7827, 0.7783, 0.3051], ["La", 0.2766, 0.4701, 0.5426], ["Si", 0.4103, 0.0825, 0.3622], ["Si", 0.1313, 0.5898, 0.8167], ["O", 0.672, 0.4592, 0.6153], ["O", 0.5046, 0.3962, 0.7631], ["O", 0.2582, 0.9615, 0.842], ["O", 0.8362, 0.9755, 0.802], ["O", 0.6834, 0.5313, 0.3646], ["La", 0.1023, 0.6156, 0.6379], ["O", 0.5261, 0.8332, 0.6443], ["Si", 0.1707, 0.9114, 0.6176], ["Si", 0.4535, 0.6688, 0.6609], ["O", 0.2661, 0.4993, 0.3786], ["La", 0.6718, 0.8747, 0.5695], ["O", 0.674, 0.0119, 0.862], ["O", 0.1627, 0.9728, 0.4489], ["O", 0.0158, 0.485, 0.3725], ["O", 0.2672, 0.6897, 0.778], ["O", 0.455, 0.4384, 0.5654], ["Si", 0.1347, 0.0041, 0.3902], ["Si", 0.8741, 0.9314, 0.3313], ["O", 0.0206, 0.3029, 0.3072], ["O", 0.7453, 0.0358, 0.7208], ["O", 0.9697, 0.9057, 0.375], ["O", 0.5089, 0.5563, 0.4481], ["Si", 0.106, 0.1952, 0.4464], ["O", 0.7753, 0.3867, 0.7259], ["O", 0.7091, 0.7859, 0.8726], ["O", 0.8716, 0.4142, 0.2831], ["La", 0.9556, 0.8477, 0.5043], ["O", 0.7722, 0.7109, 0.7793], ["O", 0.7494, 0.0977, 0.5372], ["Si", 0.3164, 0.4888, 0.8444], ["La", 0.3934, 0.7125, 0.3217], ["O", 0.1873, 0.5169, 0.8582], ["O", 0.5313, 0.1782, 0.5988], ["O", 0.1515, 0.5278, 0.4641], ["La", 0.6912, 0.5419, 0.7193], ["Si", 0.2775, 0.0097, 0.7789], ["O", 0.0211, 0.7672, 0.6257], ["O", 0.2564, 0.2844, 0.2965], ["O", 0.1064, 0.2489, 0.2173], ["O", 0.0379, 0.2865, 0.4231], ["O", 0.9701, 0.8563, 0.8505], ["O", 0.9886, 0.0511, 0.2905], ["O", 0.4131, 0.9372, 0.3819], ["O", 0.465, 0.7, 0.5228], ["Si", 0.6745, 0.6088, 0.3113], ["Si", 0.8979, 0.1341, 0.6947], ["Si", 0.4335, 0.7289, 0.7773], ["O", 0.2104, 0.0436, 0.6586], ["La", 0.7626, 0.0756, 0.4391], ["La", 0.7619, 0.4235, 0.4289], ["O", 0.5689, 0.6182, 0.6438], ["O", 0.3007, 0.5766, 0.6346], ["O", 0.7809, 0.197, 0.7942], ["Si", 0.655, 0.328, 0.5773], ["O", 0.1424, 0.2184, 0.6145], ["O", 0.5146, 0.5875, 0.3134], ["O", 0.6933, 0.53, 0.2608], ["O", 0.4487, 0.643, 0.8266], ["O", 0.2418, 0.277, 0.4836], ["O", 0.553, 0.8924, 0.7815], ["O", 0.0764, 0.6839, 0.8459], ["O", 0.1706, 0.5854, 0.2871], ["O", 0.4441, 0.1955, 0.4102], ["O", 0.2559, 0.79, 0.4682], ["O", 0.859, 0.3214, 0.4808], ["Si", 0.9855, 0.144, 0.5887], ["O", 0.2903, 0.3018, 0.6987], ["O", 0.7782, 0.9937, 0.3528], ["Si", 0.3383, 0.3104, 0.7602], ["O", 0.2416, 0.0057, 0.3469], ["O", 0.0207, 0.0945, 0.7022], ["H", 0.313, 0.304, 0.2655], ["H", 0.7609, 0.4974, 0.2655], ["H", 0.4931, 0.9231, 0.2393], ["H", 0.0392, 0.1839, 0.1924], ["H", 0.681, 0.9309, 0.876], ["H", 0.6156, 0.7112, 0.8631], ["H", 0.4073, 0.4937, 0.9223], ["H", 0.7393, 0.0949, 0.8816]]}, "structure_after_r2scan": {"lattice_angstrom": [[10.97, 0.0, 0.0], [-5.485, 9.5, 0.0], [0.0, 0.0, 25.588]], "sites_fractional": [["W", 0.1411, 0.5725, 0.0533], ["S", 0.8076, 0.2392, 0.9923], ["S", 0.8082, 0.239, 0.115], ["W", 0.3077, 0.9056, 0.0535], ["S", 0.974, 0.5723, 0.9921], ["S", 0.9747, 0.5726, 0.115], ["W", 0.1415, 0.072, 0.0532], ["S", 0.8075, 0.7379, 0.9921], ["S", 0.8081, 0.7392, 0.1153], ["W", 0.3069, 0.405, 0.0539], ["S", 0.974, 0.0717, 0.9919], ["S", 0.9732, 0.0707, 0.1136], ["W", 0.4739, 0.7397, 0.0539], ["S", 0.1414, 0.4058, 0.9919], ["S", 0.1408, 0.4066, 0.1147], ["W", 0.4744, 0.2391, 0.054], ["S", 0.1411, 0.9052, 0.992], ["S", 0.1411, 0.9058, 0.1148], ["W", 0.6421, 0.5722, 0.0542], ["S", 0.3082, 0.239, 0.9924], ["S", 0.3069, 0.2385, 0.1152], ["W", 0.8065, 0.904, 0.0532], ["S", 0.4755, 0.5731, 0.9936], ["S", 0.4742, 0.5723, 0.1152], ["W", 0.6409, 0.0723, 0.0537], ["S", 0.3078, 0.7394, 0.992], ["S", 0.307, 0.7389, 0.115], ["W", 0.8076, 0.4058, 0.0538], ["S", 0.4744, 0.0728, 0.9923], ["S", 0.4744, 0.0719, 0.1152], ["W", 0.9742, 0.739, 0.0536], ["S", 0.6408, 0.4055, 0.9926], ["S", 0.6414, 0.4054, 0.1155], ["W", 0.9748, 0.2396, 0.0533], ["S", 0.6402, 0.9055, 0.9923], ["S", 0.6411, 0.9056, 0.115], ["O", 0.5312, 0.924, 0.2697], ["O", 0.3694, 0.431, 0.8835], ["O", 0.318, 0.2045, 0.7886], ["La", 0.4621, 0.0308, 0.666], ["Si", 0.1747, 0.1701, 0.6695], ["Si", 0.1095, 0.6548, 0.4928], ["Si", 0.5346, 0.7212, 0.4697], ["O", 0.9596, 0.0725, 0.4677], ["O", 0.4975, 0.1619, 0.3134], ["Si", 0.9041, 0.3825, 0.7513], ["O", 0.6144, 0.3521, 0.5164], ["O", 0.7204, 0.2341, 0.3862], ["O", 0.0016, 0.2908, 0.556], ["Si", 0.111, 0.4643, 0.4067], ["O", 0.8689, 0.1297, 0.6333], ["Si", 0.845, 0.2732, 0.5401], ["O", 0.9645, 0.6481, 0.4769], ["O", 0.9714, 0.3238, 0.7062], ["O", 0.1581, 0.1805, 0.3919], ["O", 0.1585, 0.9478, 0.5604], ["La", 0.3658, 0.1411, 0.5075], ["O", 0.4682, 0.7922, 0.4279], ["Si", 0.1206, 0.8737, 0.8303], ["Si", 0.749, 0.07, 0.7897], ["O", 0.436, 0.0658, 0.7502], ["O", 0.6988, 0.8432, 0.4752], ["O", 0.8041, 0.3544, 0.5848], ["La", 0.7093, 0.1741, 0.3027], ["O", 0.9285, 0.9987, 0.5679], ["O", 0.4933, 0.0221, 0.4804], ["Si", 0.3979, 0.8897, 0.4443], ["O", 0.4811, 0.7038, 0.7262], ["O", 0.2517, 0.8434, 0.6377], ["Si", 0.081, 0.2232, 0.2794], ["O", 0.1207, 0.6163, 0.5535], ["O", 0.7144, 0.6927, 0.557], ["Si", 0.0162, 0.4679, 0.3051], ["O", 0.2953, 0.4264, 0.7859], ["O", 0.1538, 0.9233, 0.7684], ["Si", 0.8512, 0.8784, 0.8246], ["La", 0.407, 0.4128, 0.3823], ["Si", 0.5961, 0.564, 0.5901], ["O", 0.044, 0.5072, 0.7795], ["O", 0.7786, 0.7874, 0.3076], ["La", 0.2715, 0.4858, 0.5421], ["Si", 0.4033, 0.0945, 0.3637], ["Si", 0.1619, 0.6292, 0.8156], ["O", 0.6657, 0.4735, 0.6155], ["O", 0.5358, 0.4474, 0.7511], ["O", 0.2824, 0.9928, 0.8475], ["O", 0.8717, 0.0312, 0.8061], ["O", 0.6721, 0.54, 0.3666], ["La", 0.0733, 0.5962, 0.6406], ["O", 0.5164, 0.8532, 0.6433], ["Si", 0.1407, 0.8966, 0.6207], ["Si", 0.4524, 0.6917, 0.6632], ["O", 0.2581, 0.5138, 0.3784], ["La", 0.6707, 0.8859, 0.5729], ["O", 0.7127, 0.0784, 0.8645], ["O", 0.1594, 0.9882, 0.4505], ["O", 0.0078, 0.496, 0.3705], ["O", 0.3033, 0.7396, 0.7824], ["O", 0.4458, 0.4522, 0.5681], ["Si", 0.1293, 0.0178, 0.3917], ["Si", 0.8681, 0.9403, 0.334], ["O", 0.0167, 0.3129, 0.3059], ["O", 0.7622, 0.0627, 0.7238], ["O", 0.9627, 0.9153, 0.3787], ["O", 0.491, 0.5661, 0.4516], ["Si", 0.0954, 0.2087, 0.4465], ["O", 0.8379, 0.462, 0.7196], ["O", 0.7356, 0.835, 0.8729], ["O", 0.8644, 0.4198, 0.2813], ["La", 0.9402, 0.855, 0.5003], ["O", 0.8006, 0.7672, 0.7779], ["O", 0.7402, 0.1061, 0.5398], ["Si", 0.3367, 0.5151, 0.8397], ["La", 0.3837, 0.7244, 0.3215], ["O", 0.2131, 0.55, 0.8565], ["O", 0.5177, 0.1923, 0.5981], ["O", 0.1406, 0.5386, 0.4639], ["La", 0.7322, 0.6051, 0.7144], ["Si", 0.3137, 0.0556, 0.7863], ["O", 0.9916, 0.7594, 0.6375], ["O", 0.2495, 0.2942, 0.2953], ["O", 0.0819, 0.2373, 0.2161], ["O", 0.0283, 0.2991, 0.4217], ["O", 0.9938, 0.8941, 0.8521], ["O", 0.9845, 0.0578, 0.2935], ["O", 0.4031, 0.9486, 0.3842], ["O", 0.461, 0.7171, 0.5262], ["Si", 0.6655, 0.6192, 0.3133], ["Si", 0.9095, 0.1566, 0.6946], ["Si", 0.4661, 0.7693, 0.7811], ["O", 0.2034, 0.0417, 0.6583], ["La", 0.7508, 0.0835, 0.4404], ["La", 0.7507, 0.4282, 0.4299], ["O", 0.5704, 0.6462, 0.6422], ["O", 0.2953, 0.5886, 0.6422], ["O", 0.8076, 0.2464, 0.7895], ["Si", 0.6464, 0.3411, 0.5775], ["O", 0.1452, 0.2249, 0.6135], ["O", 0.5074, 0.6011, 0.3154], ["O", 0.6817, 0.5397, 0.2622], ["O", 0.4749, 0.6718, 0.828], ["O", 0.2296, 0.2896, 0.4845], ["O", 0.5858, 0.9298, 0.7908], ["O", 0.0934, 0.7157, 0.8419], ["O", 0.1636, 0.5952, 0.2852], ["O", 0.4374, 0.2089, 0.4113], ["O", 0.2445, 0.7993, 0.4705], ["O", 0.8507, 0.3282, 0.4827], ["Si", 0.987, 0.1539, 0.5885], ["O", 0.3053, 0.3016, 0.6968], ["O", 0.7721, 0.0036, 0.3544], ["Si", 0.3701, 0.3482, 0.7561], ["O", 0.2347, 0.0191, 0.3479], ["O", 0.0312, 0.1158, 0.7038], ["H", 0.3077, 0.3039, 0.2655], ["H", 0.7486, 0.5062, 0.2661], ["H", 0.487, 0.936, 0.239], ["H", 0.0338, 0.1513, 0.1962], ["H", 0.714, 0.9952, 0.8791], ["H", 0.6414, 0.7615, 0.863], ["H", 0.409, 0.477, 0.9164], ["H", 0.7859, 0.1619, 0.8815]]}, "definitions": "The barrier for holes is the channel's valence edge less the insulator's, and that for electrons is the insulator's conduction edge less the channel's. By our own rule, the glass's valence edge passes over one filled level for every 20 anions, which in oxides usually puts it 0.2 to 0.7 eV under the highest, and with nitrogen can put it further. Its conduction edge passes over up to as many empty levels that are spread over fewer than ten atoms.", "run_times": ["r²SCAN and HSE06 on the channel in our DFT code, 2 runs (3 to 12 atoms): 22 to 28 s each on 16 vCPUs (AMD EPYC, Intel Xeon).", "melt, quench and vibrations of the glass with PET-MAD, 6 runs (114 atoms): 1,766 to 1,977 s each on 4 vCPUs (AMD EPYC).", "r²SCAN relaxation of the glass in our DFT code, 6 runs (114 atoms): 134 to 541 s each on 16 vCPUs (AMD EPYC, Intel Xeon).", "levels of the glass in our DFT code, once with HSE06 and twice with dielectric-dependent PBE0, 6 runs (114 atoms): 305 to 503 s each on 16 vCPUs (AMD EPYC, Intel Xeon).", "melt and quench of the film with PET-MAD, 16 runs (126 atoms): 1,915 to 2,377 s each on 4 vCPUs (AMD EPYC).", "relaxation of the sheet on the film with PET-MAD and D3, 16 runs (162 atoms): 507 to 675 s each on 4 vCPUs (AMD EPYC).", "r²SCAN+rVV10 relaxation of the stack in our DFT code, 16 runs (162 atoms): 67 to 186 s each on 16 vCPUs (AMD EPYC, Intel Xeon)."]}